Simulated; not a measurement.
{"formula": "Mg2SnSiP4", "space_group": "I-4", "property": "band gap", "method": {"name": "HSE06, without phonons or spin–orbit coupling, but for the values that name the coupling", "program": "dft", "known_error": "In our tests on 150 semiconductors to which it gave 1 to 4 eV, HSE06 missed the measured gap by 0.3 eV on average, and was up to about 1 eV too narrow in ionic ones."}, "notes": ["The change that spin–orbit coupling makes to the gap is from HSE06 made self-consistent with it."], "structure": {"cell": {"a": 5.801, "c": 10.884}, "sites": [["Mg", "2a", 0, 0, 0], ["Mg", "2c", 0, 0.5, 0.25], ["Sn", "2b", 0, 0, 0.5], ["Si", "2d", 0, 0.5, 0.75], ["P", "8g", 0.2286, 0.2731, 0.866]], "relaxed_in": "r²SCAN", "starting_structure": "a calculated one from the Open Quantum Materials Database"}, "values": {"band_gap_eV": 2.34, "gap_type": "direct", "valence_top_at": "Γ", "conduction_bottom_at": "Γ", "least_direct_gap_eV": 2.34, "band_gap_with_spin_orbit_eV": 2.33, "least_direct_gap_with_spin_orbit_eV": 2.33}, "ground_state": {"method": "r²SCAN", "program": "dft", "energy_above_hull_meV_per_atom": 4, "band_gap_eV": 1.97, "band_gap_with_spin_orbit_eV": 1.96, "magnetic_order": "none"}, "run_times": {"this_property": ["HSE06 single point with band energies (8 atoms, 4×4×4 k-mesh, bands at 2 k-points): 36 s on 16 vCPUs (AMD EPYC).", "HSE06 single point (8 atoms, 3×3×3 k-mesh): 8 s on 16 vCPUs (AMD EPYC).", "HSE06+SOC single point (8 atoms, 3×3×3 k-mesh): 30 s on 16 vCPUs (AMD EPYC).", "Together these used 20 vCPU-minutes."]}}